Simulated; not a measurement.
{"molecule": "IrOBr2", "what": "How dibromooxoiridium ionises, takes up an electron and breaks into ions, in the gas", "formula": "Br2IrO", "about": "Each species is calculated as one molecule in vacuum, in its lowest form found. Molecules are chosen to fill series, and some have never been made.", "series": ["The ions of MOBr2, in the gas", "The ions of Ir(O)X2, in the gas", "The ions of IrOₙBr2, in the gas", "The ions of IrOBrₙ, in the gas", "Ions by the loss of O from MOBr2, in the gas", "Ions by the loss of O from Ir(O)X2, in the gas", "Ions by the loss of O from IrOBrₙ, in the gas", "Ions by the loss of Br from MOBr2, in the gas", "Ions by the loss of X from Ir(O)X2, in the gas", "Ions by the loss of Br from IrOₙBr2, in the gas", "Ions by the loss of Br from IrOBrₙ, in the gas"], "method": {"program": "PySCF 2.15.1, with density fitting. Our own code converges most of its orbitals, by direct minimisation, moves the atoms, and does some of its sums in a faster order.", "structures": "Relaxed in ωB97X-D3(BJ) and def2-TZVP (def2-SVP on C and H past 12 atoms), with core potentials beyond Kr, and with diffuse s and p functions for an anion. Differences of its forces gave the harmonic vibrations. Hirshfeld's charges and spins rest on spherical, spin-restricted Hartree–Fock atoms in their ground configurations, with fractional fillings.", "search": "A neutral's shapes, conformers and spins were searched with the learned potential OrbMol-v2, and then with DFT. Each ion was relaxed in its likely spins, first in def2-SVP, from the neutral's structure, from forms that the potential proposed and, with up to 8 atoms, from stretched and bent ones. It's the lowest form that any start reached, even if its bonds changed. Other isomers weren't searched for, and may lie lower.", "energies": "Differences of single points on those structures, with all electrons and scalar relativity (X2C), in x2c-TZVPPall with diffuse s, p and d functions (on H, x2c-TZVPall with a diffuse s). Each electronic state is the lowest found in ωB97X-D3(BJ), and the other methods start from it. Open shells are unrestricted, and so is a singlet where that was found to lower it. The main method is ωB97M-V, whose VV10 term is added after convergence, and B2GP-PLYP is a double hybrid. Each species has the spin that is lowest in ωB97M-V, unless all three other functionals put another lower. PBE0, and r²SCAN more so, tend to spread a hole or an extra electron too widely, which makes such ions too stable. An anion counts only if it holds its electron, in ωB97M-V and at its own structure, since the energy of one that doesn't depends on the basis.", "CCSD(T)": "On BHandHLYP's determinant of the same state, in x2c-QZVPPall with diffuse s to f functions (on H, x2c-TZVPPall with diffuse s and p). The empty orbitals are cut to the natural ones with fillings over about 10⁻⁴, and MP2 adds the rest. The valence is correlated, with the outer core of groups 1 to 12 and the filled d shell of groups 13 and 14. It isn't extrapolated to a complete basis.", "shared_terms": "Every method's value includes the same spin–orbit shift, from two-component X2C with Boettger's screening, in a split-valence basis, with 30% exact and 70% non-collinear Slater exchange, whose spin part is scaled where a transition metal's spin would otherwise change. In tests that scaling itself lowered a state by up to 0.14 eV (2% of an ionisation energy), and which states had it isn't recorded. The shift can also miss much of a degenerate level's lowering, which matters most in small radicals of heavy metals. Adiabatic values and thresholds are for 0 K, with the same unscaled zero-point energies. Vertical ones have none. An affinity is positive where the anion lies below the neutral.", "neutrals_whose_search_was_refined_in_PBE0-D3(BJ)_in_dft": ["IrBr2"]}, "checks_against_measurements": ["On 24 measured vertical ionisation energies of transition metals' compounds (d⁰ and d¹⁰ halides and oxides, metallocenes and two carbonyls), ωB97M-V is off by a mean of 0.22 eV (2.3%), which passes the limit of 5% that was set beforehand, as do its trends. It had no case like this one, so this counts as unchecked.", "On 23 measured adiabatic ionisation energies of transition metals' compounds (small oxides, carbonyls, Cp compounds and three monofluorides), ωB97M-V is off by a mean of 0.22 eV (2.9%), which passes the limit of 5% that was set beforehand, as do its trends. It had no case like this one, so this counts as unchecked.", "On 36 measured adiabatic electron affinities of transition metals' compounds (mostly oxides and carbonyls, with only two halides), ωB97M-V is off by a mean of 0.20 eV (9.8%), which passes the limit of 12% that was set beforehand, as do its trends. It had no case like this one, so this counts as unchecked.", "On 14 measured vertical detachment energies (two thirds of them of metal halides' closed-shell anions), ωB97M-V is off by a mean of 0.13 eV (2.7%), but that is too few to judge. It gave no value for 1 more. Its mean signed error is -2.0%, and its largest is 0.22 eV. Its differences between related molecules are 17% off, and 5 of the 5 that are clearly not zero have the right sign. The other methods' mean errors are PBE0-D3(BJ) 11.1% on 14, r²SCAN-D4 15.0% on 14, B2GP-PLYP-D3(BJ) 5.4% on 14, CCSD(T) 1.2% on 14.", "On 16 measured thresholds of dissociative ionisation (of halomethanes, three hydrides and three carbonyls), ωB97M-V is off by a mean of 0.25 eV (2.1%), which passes the limit of 3% that was set beforehand, as do its trends. It had no case like this one, so this counts as unchecked.", "Vertical affinities and the other thresholds have no check of their own."], "check_of_the_search": "120 of these molecules, of up to 25 atoms, were drawn at random and calculated again from other starts, with twice the search. Of 63 main-group ones, 59 kept their ionisation energies and adiabatic affinity within 0.05 eV (about 0.5% of an ionisation energy), and in 1 a value changed by over 0.2 eV or only one search found the ion. Of 57 with a transition metal, 54 kept their ionisation energies and adiabatic affinity within 0.05 eV (about 0.5% of an ionisation energy), and in none a value changed by over 0.2 eV or only one search found the ion.", "check_in_a_second_code": "Psi4 1.11 repeated ωB97M-V's single points for 56 small molecules drawn at random, from its own first guess and with no search for the electronic state. Of 99 adiabatic ionisation energies and affinities, 88 agree within 0.02 eV (about 0.2% of an ionisation energy, or 1% of an affinity), and 9 differ by over 0.1 eV. In 8 of those Psi4's total energies are the higher, as they would be if it stopped in a higher state. The median difference is 0.3 meV. ", "doubts": ["Some of these results are doubtful; see the notes after them."], "ionisation": {"vertical_ionisation_energy": {"eV": {"ωB97M-V": 9.66, "PBE0-D3(BJ)": 9.43, "r²SCAN-D4": 9.11, "B2GP-PLYP-D3(BJ)": 9.05, "CCSD(T)": 9.24}, "agreement": "They agree on its sign, and span 0.61 eV (6% of ωB97M-V's).", "of_which_eV": {"spin–orbit": -0.06}}, "adiabatic_ionisation_energy": {"eV": {"ωB97M-V": 9.49, "PBE0-D3(BJ)": 9.29, "r²SCAN-D4": 9.07, "B2GP-PLYP-D3(BJ)": 9.04, "CCSD(T)": 9.2}, "agreement": "They agree on its sign, and span 0.45 eV (5% of ωB97M-V's).", "of_which_eV": {"zero-point": 0.01, "spin–orbit": -0.03}}, "the_ion's_relaxation_from_the_neutral's_structure_in_ωB97M-V_eV": -0.21, "the_orbital_that_is_emptied_in_ωB97M-V": {"percent_on": {"Ir 5d": 53, "O 2p": 35, "Br 4p": 11}, "rms_radius_Å": 1.6, "without_that_electron_it_is_a": "singlet"}}, "attachment": {"vertical_electron_affinity": {"eV": {"ωB97M-V": 2.6, "PBE0-D3(BJ)": 2.45, "r²SCAN-D4": 2.29, "B2GP-PLYP-D3(BJ)": 2.3, "CCSD(T)": 2.46}, "agreement": "They agree on its sign, and span 0.31 eV (12% of ωB97M-V's).", "of_which_eV": {"spin–orbit": 0.25}}, "adiabatic_electron_affinity": {"eV": {"ωB97M-V": 2.95, "PBE0-D3(BJ)": 2.79, "r²SCAN-D4": 2.68, "B2GP-PLYP-D3(BJ)": 2.72, "CCSD(T)": 2.84}, "agreement": "They agree on its sign, and span 0.27 eV (9% of ωB97M-V's).", "of_which_eV": {"zero-point": 0.02, "spin–orbit": 0.02}}, "anion's_vertical_detachment_energy": {"eV": {"ωB97M-V": 3.5, "PBE0-D3(BJ)": 3.33, "r²SCAN-D4": 3.13, "B2GP-PLYP-D3(BJ)": 3.24, "CCSD(T)": 3.23}, "agreement": "They agree on its sign, and span 0.37 eV (11% of ωB97M-V's).", "of_which_eV": {"spin–orbit": -0.13}}, "the_ion's_relaxation_from_the_neutral's_structure_in_ωB97M-V_eV": -0.57, "the_extra_electron's_orbital_in_the_relaxed_anion_in_ωB97M-V": {"percent_on": {"Ir 5d": 49, "O 2p": 25, "Br 4p": 24}, "rms_radius_Å": 1.8, "without_that_electron_it_is_a": "doublet"}}, "breaking": {"a_threshold_is": "The least energy that an electron has to bring, for two parts at rest in their lowest forms. An ion can appear later than that, since no barrier or rate of breaking is calculated, and attachment happens only at the molecule's resonances, which aren't calculated either. A negative threshold means that the step gives out energy. To break a bond into neutrals or an ion pair, an electron usually has to excite the molecule first, which can take several eV more than the energy given. Only the breaks that are listed were calculated, and another, such as one within a ligand or the loss of H2 or HX, may need less.", "breaks": [{"parts": [{"species": "IrBr2", "name": "iridium dibromide", "spins": {"IrBr2": "quartet", "IrBr2⁺": "quintet", "IrBr2⁻": "triplet"}, "in_ωB97M-V_eV": {"adiabatic ionisation energy": 9.76, "adiabatic electron affinity": 3.18}}, {"species": "O", "name": "oxygen atom", "spins": {"O": "triplet", "O⁺": "quartet", "O⁻": "doublet"}, "in_ωB97M-V_eV": {"adiabatic ionisation energy": 13.79, "adiabatic electron affinity": 1.47}}], "thresholds": [{"bond dissociation energy at 0 K": "IrOBr2 → IrBr2 + O", "eV": {"ωB97M-V": 4.04, "PBE0-D3(BJ)": 4.27, "r²SCAN-D4": 4.69, "B2GP-PLYP-D3(BJ)": 4.68, "CCSD(T)": 4.36}, "agreement": "They agree on its sign, and span 0.65 eV (16% of ωB97M-V's).", "of_which_eV": {"zero-point": -0.09, "spin–orbit": -0.26}}, {"dissociative ionisation": "e⁻ + IrOBr2 → IrBr2⁺ + O + 2 e⁻", "eV": {"ωB97M-V": 13.8, "PBE0-D3(BJ)": 13.71, "r²SCAN-D4": 14.07, "B2GP-PLYP-D3(BJ)": 14.18, "CCSD(T)": 14.02}, "agreement": "They agree on its sign, and span 0.47 eV (3% of ωB97M-V's).", "of_which_eV": {"zero-point": -0.09, "spin–orbit": -0.27}, "dissociation_energy_of_IrOBr2⁺_into_these_in_ωB97M-V_eV": 4.3}, {"dissociative ionisation": "e⁻ + IrOBr2 → IrBr2 + O⁺ + 2 e⁻", "eV": {"ωB97M-V": 17.83, "PBE0-D3(BJ)": 18.1, "r²SCAN-D4": 18.38, "B2GP-PLYP-D3(BJ)": 18.33, "CCSD(T)": 17.86}, "agreement": "They agree on its sign, and span 0.55 eV (3% of ωB97M-V's).", "of_which_eV": {"zero-point": -0.09, "spin–orbit": -0.26}, "dissociation_energy_of_IrOBr2⁺_into_these_in_ωB97M-V_eV": 8.33}, {"dissociative attachment": "e⁻ + IrOBr2 → IrBr2⁻ + O", "eV": {"ωB97M-V": 0.86, "PBE0-D3(BJ)": 1.24, "r²SCAN-D4": 1.73, "B2GP-PLYP-D3(BJ)": 1.52, "CCSD(T)": 1.19}, "agreement": "They agree on its sign, and span 0.87 eV (101% of ωB97M-V's).", "of_which_eV": {"zero-point": -0.09, "spin–orbit": -0.34}, "dissociation_energy_of_IrOBr2⁻_into_these_in_ωB97M-V_eV": 3.81}, {"dissociative attachment": "e⁻ + IrOBr2 → IrBr2 + O⁻", "eV": {"ωB97M-V": 2.57, "PBE0-D3(BJ)": 2.91, "r²SCAN-D4": 3.2, "B2GP-PLYP-D3(BJ)": 3.3, "CCSD(T)": 2.96}, "agreement": "They agree on its sign, and span 0.73 eV (28% of ωB97M-V's).", "of_which_eV": {"zero-point": -0.09, "spin–orbit": -0.26}, "dissociation_energy_of_IrOBr2⁻_into_these_in_ωB97M-V_eV": 5.52}, {"ion pair": "e⁻ + IrOBr2 → IrBr2⁺ + O⁻ + e⁻", "eV": {"ωB97M-V": 12.33, "PBE0-D3(BJ)": 12.35, "r²SCAN-D4": 12.58, "B2GP-PLYP-D3(BJ)": 12.81, "CCSD(T)": 12.63}, "agreement": "They agree on its sign, and span 0.48 eV (4% of ωB97M-V's).", "of_which_eV": {"zero-point": -0.09, "spin–orbit": -0.27}}]}, {"parts": [{"species": "IrOBr", "name": "bromooxoiridium", "spins": {"IrOBr": "singlet", "IrOBr⁺": "doublet", "IrOBr⁻": "doublet"}, "in_ωB97M-V_eV": {"adiabatic ionisation energy": 9.82, "adiabatic electron affinity": 2.73}}, {"species": "Br", "name": "bromine atom", "spins": {"Br": "doublet", "Br⁺": "triplet", "Br⁻": "singlet"}, "in_ωB97M-V_eV": {"adiabatic ionisation energy": 11.71, "adiabatic electron affinity": 3.23}}], "thresholds": [{"bond dissociation energy at 0 K": "IrOBr2 → IrOBr + Br", "eV": {"ωB97M-V": 2.51, "PBE0-D3(BJ)": 2.8, "r²SCAN-D4": 2.9, "B2GP-PLYP-D3(BJ)": 2.59, "CCSD(T)": 2.42}, "agreement": "They agree on its sign, and span 0.48 eV (19% of ωB97M-V's).", "of_which_eV": {"zero-point": -0.04, "spin–orbit": -0.43}}, {"dissociative ionisation": "e⁻ + IrOBr2 → IrOBr⁺ + Br + 2 e⁻", "eV": {"ωB97M-V": 12.33, "PBE0-D3(BJ)": 12.48, "r²SCAN-D4": 12.53, "B2GP-PLYP-D3(BJ)": 12.51, "CCSD(T)": 12.28}, "agreement": "They agree on its sign, and span 0.25 eV (2% of ωB97M-V's).", "of_which_eV": {"zero-point": -0.03, "spin–orbit": -0.23}, "dissociation_energy_of_IrOBr2⁺_into_these_in_ωB97M-V_eV": 2.83}, {"dissociative ionisation": "e⁻ + IrOBr2 → IrOBr + Br⁺ + 2 e⁻", "eV": {"ωB97M-V": 14.22, "PBE0-D3(BJ)": 14.55, "r²SCAN-D4": 14.71, "B2GP-PLYP-D3(BJ)": 14.26, "CCSD(T)": 14.1}, "agreement": "They agree on its sign, and span 0.61 eV (4% of ωB97M-V's).", "of_which_eV": {"zero-point": -0.04, "spin–orbit": -0.48}, "dissociation_energy_of_IrOBr2⁺_into_these_in_ωB97M-V_eV": 4.72}, {"dissociative attachment": "e⁻ + IrOBr2 → IrOBr⁻ + Br", "eV": {"ωB97M-V": -0.22, "PBE0-D3(BJ)": 0.12, "r²SCAN-D4": 0.29, "B2GP-PLYP-D3(BJ)": 0.17, "CCSD(T)": -0.21}, "agreement": "They disagree on its sign, and span 0.51 eV (232% of ωB97M-V's).", "of_which_eV": {"zero-point": -0.05, "spin–orbit": -0.36}, "dissociation_energy_of_IrOBr2⁻_into_these_in_ωB97M-V_eV": 2.73}, {"dissociative attachment": "e⁻ + IrOBr2 → IrOBr + Br⁻", "eV": {"ωB97M-V": -0.72, "PBE0-D3(BJ)": -0.46, "r²SCAN-D4": -0.43, "B2GP-PLYP-D3(BJ)": -0.64, "CCSD(T)": -0.84}, "agreement": "They agree on its sign, and span 0.41 eV (57% of ωB97M-V's).", "of_which_eV": {"zero-point": -0.04, "spin–orbit": -0.28}, "dissociation_energy_of_IrOBr2⁻_into_these_in_ωB97M-V_eV": 2.23}, {"ion pair": "e⁻ + IrOBr2 → IrOBr⁺ + Br⁻ + e⁻", "eV": {"ωB97M-V": 9.1, "PBE0-D3(BJ)": 9.21, "r²SCAN-D4": 9.2, "B2GP-PLYP-D3(BJ)": 9.28, "CCSD(T)": 9.02}, "agreement": "They agree on its sign, and span 0.26 eV (3% of ωB97M-V's).", "of_which_eV": {"zero-point": -0.03, "spin–orbit": -0.07}}]}], "notes": ["In ωB97M-V the lowest dissociative ionisation here is e⁻ + IrOBr2 → IrOBr⁺ + Br + 2 e⁻, at 12.33 eV. It's the lowest in the other methods too.", "In ωB97M-V the lowest dissociative attachment here is e⁻ + IrOBr2 → IrOBr + Br⁻, at -0.72 eV. It's the lowest in the other methods too."]}, "structures": [{"species": "IrOBr2", "spin": "doublet", "⟨S²⟩_in_ωB97M-V": 0.76, "spins_relaxed": ["doublet", "quartet", "sextet"], "starts_relaxed": {"by the learned potential": 30, "by DFT": 15}, "in_ωB97X-D3(BJ)": {"parts": [{"part": "Ir", "count": 1, "Hirshfeld_charge_e": 0.32, "Hirshfeld_spin": 0.58}, {"part": "O", "count": 1, "distances_Å": {"Ir–O": 1.658}, "Hirshfeld_charge_e": -0.17, "Hirshfeld_spin": 0.37}, {"part": "Br", "count": 2, "distances_Å": {"Ir–Br": 2.32}, "Hirshfeld_charge_e": -0.07, "Hirshfeld_spin": 0.02}], "angles_degrees": {"Br–Ir–Br": [119], "Br–Ir–O": [121]}, "zero_point_energy_eV": 0.127, "harmonic_wavenumbers_cm⁻¹": "74 115 188 278 316 1077", "atoms_Å": "Ir 0.000 0.000 0.000; O 0.619 -0.977 -1.188; Br 0.156 2.308 -0.168; Br -1.042 -0.917 1.858"}}, {"species": "IrOBr2⁺", "spin": "singlet", "spins_relaxed": ["singlet", "triplet", "quintet"], "electronic_energies_of_other_low_spins_over_this_one_eV": {"triplet": {"ωB97M-V": 0.17, "PBE0-D3(BJ)": 0.1, "r²SCAN-D4": 0.07, "B2GP-PLYP-D3(BJ)": 0.34}}, "starts_relaxed": {"by the learned potential": 44, "by DFT": 17}, "in_ωB97X-D3(BJ)": {"parts": [{"part": "Ir", "count": 1, "Hirshfeld_charge_e": 0.58}, {"part": "O", "count": 1, "distances_Å": {"Ir–O": 1.617}, "Hirshfeld_charge_e": 0.01}, {"part": "Br", "count": 2, "distances_Å": {"Ir–Br": 2.264}, "Hirshfeld_charge_e": 0.21}], "angles_degrees": {"Br–Ir–Br": [109], "Br–Ir–O": [125]}, "zero_point_energy_eV": 0.137, "harmonic_wavenumbers_cm⁻¹": "94 149 170 321 326 1151", "atoms_Å": "Ir 0.000 0.000 0.000; O 1.020 -0.935 -0.837; Br -0.234 2.238 -0.253; Br -1.420 -0.721 1.610"}}, {"species": "IrOBr2⁻", "spin": "triplet", "⟨S²⟩_in_ωB97M-V": 2.01, "spins_relaxed": ["singlet", "triplet", "quintet"], "electronic_energies_of_other_low_spins_over_this_one_eV": {"singlet": {"ωB97M-V": 0.16, "PBE0-D3(BJ)": 0.16, "r²SCAN-D4": 0.12, "B2GP-PLYP-D3(BJ)": 0.2, "note": "This is a mixture of spins (⟨S²⟩ is 1.01 in ωB97M-V), so the pure singlet's gap may differ much. It's probably about twice as large."}}, "starts_relaxed": {"by the learned potential": 60, "by DFT": 19}, "in_ωB97X-D3(BJ)": {"parts": [{"part": "Ir", "count": 1, "Hirshfeld_charge_e": 0.07, "Hirshfeld_spin": 1.17}, {"part": "O", "count": 1, "distances_Å": {"Ir–O": 1.714}, "Hirshfeld_charge_e": -0.31, "Hirshfeld_spin": 0.69}, {"part": "Br", "count": 2, "distances_Å": {"Ir–Br": 2.435}, "Hirshfeld_charge_e": -0.38, "Hirshfeld_spin": 0.07}], "angles_degrees": {"Br–Ir–Br": [150], "Br–Ir–O": [105]}, "zero_point_energy_eV": 0.105, "harmonic_wavenumbers_cm⁻¹": "68 96 101 213 237 981", "atoms_Å": "Ir 0.000 0.000 0.000; O 1.700 0.215 -0.064; Br -0.629 0.652 2.260; Br -0.614 -0.807 -2.214"}}], "notes_on_the_results": {"doubts": ["ωB97M-V is 0.43 eV from CCSD(T) for the vertical ionisation energy (and over 0.35 eV for 1 threshold), so the main value is unsure.", "CCSD(T) is unsure, since its triples move it by 0.80 eV for e⁻ + IrOBr2 → IrBr2 + O⁺ + 2 e⁻ (and over 0.6 eV for 3 more thresholds).", "The spin–orbit shift, which is only rough for a transition metal's ions, is 0.48 eV for e⁻ + IrOBr2 → IrOBr + Br⁺ + 2 e⁻ (and over 0.3 eV for 3 more thresholds).", "The triplet of IrBr2⁺ lies too close to its quintet to be sure of its spin.", "In the reference determinant of CCSD(T), IrOBr is a mixture of spins (⟨S²⟩ is 0.41, against 0.00 for a pure singlet), which makes CCSD(T) less sure.", "In the reference determinant of CCSD(T), IrOBr⁺ is a mixture of spins (⟨S²⟩ is 0.95, against 0.75 for a pure doublet), which makes CCSD(T) and B2GP-PLYP-D3(BJ) less sure.", "The quartet of IrOBr⁻ lies too close to its doublet to be sure of its spin.", "In the reference determinant of CCSD(T), IrOBr⁻ is a mixture of spins (⟨S²⟩ is 0.90, against 0.75 for a pure doublet), which makes CCSD(T) and B2GP-PLYP-D3(BJ) less sure.", "In the reference determinant of B2GP-PLYP-D3(BJ), IrOBr2⁺ at the neutral's structure is a mixture of spins (⟨S²⟩ is 0.27, against 0.00 for a pure singlet), which makes B2GP-PLYP-D3(BJ) less sure.", "In the reference determinant of B2GP-PLYP-D3(BJ), IrOBr2 at the anion's structure is a mixture of spins (⟨S²⟩ is 0.92, against 0.75 for a pure doublet), which makes B2GP-PLYP-D3(BJ) less sure."]}, "run_times": ["search over shapes, conformers and spins, with the learned potential OrbMol-v2, 2 runs (3 to 4 atoms): 20 s each on 4 vCPUs (AMD EPYC).", "ωB97X-D3(BJ) relaxations of a neutral species, with its vibrations, and its single points in four functionals and with spin–orbit coupling, and its ions at that structure, its Hartree–Fock orbitals and its dipole in small fields, in PySCF (4 atoms): 1,357 s on 8 vCPUs (AMD EPYC).", "CCSD(T) in a quadruple-zeta basis, in PySCF, 6 runs (4 atoms): 205 to 1,184 s each on 16 vCPUs (AMD EPYC, Intel Xeon).", "search over the ions' shapes, conformers and spins, with the learned potential OrbMol-v2, 3 runs (3 to 4 atoms): 22 to 47 s each on 4 vCPUs (AMD EPYC).", "ωB97X-D3(BJ) relaxations of a cation, with its vibrations, and its single points in four functionals and with spin–orbit coupling, in PySCF (4 atoms): 1,107 s on 8 vCPUs (AMD EPYC).", "ωB97X-D3(BJ) relaxations of an anion, with its vibrations, and its single points in four functionals and with spin–orbit coupling, in PySCF (4 atoms): 2,547 s on 8 vCPUs (AMD EPYC).", "ωB97X-D3(BJ) relaxations of a neutral species, with its vibrations, and its single points in four functionals and with spin–orbit coupling, and its ions at that structure, its Hartree–Fock orbitals and its dipole in small fields, in PySCF, 4 runs (1 to 3 atoms): 18 to 1,392 s each on 4 vCPUs (AMD EPYC).", "CCSD(T) in a quadruple-zeta basis, in PySCF, 12 runs (3 atoms): 263 to 703 s each on 8 vCPUs (AMD EPYC, Intel Xeon).", "ωB97X-D3(BJ) relaxations of a cation, with its vibrations, and its single points in four functionals and with spin–orbit coupling, in PySCF, 4 runs (1 to 3 atoms): 7 to 1,847 s each on 4 vCPUs (AMD EPYC).", "ωB97X-D3(BJ) relaxations of an anion, with its vibrations, and its single points in four functionals and with spin–orbit coupling, in PySCF, 4 runs (1 to 3 atoms): 10 to 1,379 s each on 4 vCPUs (AMD EPYC).", "CCSD(T) in a quadruple-zeta basis, in PySCF, 6 runs (1 atoms): 5 to 16 s each on 4 vCPUs (AMD EPYC).", "a repeat of two charges' ωB97M-V single points, for the orbital between them, in PySCF (4 atoms): 55 s on 8 vCPUs (Intel Xeon)."]}